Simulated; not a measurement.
{"formula": "ThO2", "space_group": "Fm-3m", "property": "the elastic constants, and the bulk, shear and Young's moduli, in HSE06", "method": {"name": "small strains in HSE06, starting from the crystal as relaxed in HSE06", "program": "dft", "run_in": "HSE06", "as_run": ["The DFT code strained the relaxed crystal in HSE06. Its stresses are corrected for a coarse k-mesh by runs of r²SCAN."], "in_general": "The crystal is relaxed in HSE06, with D3 dispersion if its ground state is in HSE06+D3 or has layers, chains or molecules, and strained slightly along each independent direction, in its magnetic order. Each cell's atoms are relaxed on a coarse k-mesh, and r²SCAN's change of stress on a fine one corrects for that, except in magnetic, correlated or nearly gapless insulators. The moduli are Hill's means at 0 K. The DFT code relaxes the crystal and each strained cell's atoms, and gives the stresses. Our own scripts combine them and fit the constants."}, "notes": ["The DFT code strained the relaxed crystal in HSE06. Its stresses are corrected for a coarse k-mesh by runs of r²SCAN."], "values": {"bulk_modulus_in_HSE06_in_GPa": 204, "shear_modulus_in_HSE06_in_GPa": 98, "Young's_modulus_in_HSE06_in_GPa": 254}, "structure": {"cell": {"a": 5.58}, "sites": [["Th", "4a", 0, 0, 0], ["O", "8c", 0.25, 0.25, 0.25]], "relaxed_in": "HSE06", "starting_structure": "a measured one from the Crystallography Open Database"}, "notes_on_the_results": {"notes": ["Elastic constants in GPa (atoms relaxed under strains of about 1%): C₁₁ = 384, C₁₂ = 115, C₄₄ = 79.2.", "A polycrystal, by Hill's mean: bulk modulus 204 GPa, shear modulus 98.0 GPa, Young's modulus 254 GPa, Poisson's ratio 0.29.", "Held at HSE06's lattice and not its own, and with its atoms relaxed, r²SCAN gives a bulk modulus of 210 GPa and a shear modulus of 96.8 GPa."]}, "run_times": {"this_calculation": ["r²SCAN relaxation in a fixed cell for the elastic constants, 3 runs (3 atoms, 432 k-points): from 5 s (1 step) to 9 s (3 steps) on 4 vCPUs (Intel Xeon), summing to 22 s.", "HSE06 relaxation in a fixed cell for the elastic constants, 2 runs (3 atoms, 4×4×4 k-mesh, 3 steps): 5 to 9 s each on 16 vCPUs.", "r²SCAN single point for the elastic constants, 4 runs (3 atoms): from 3 s (4×4×4 k-mesh) to 5 s (432 k-points) on 4 vCPUs, summing to 17 s.", "Together these used 6.3 vCPU-minutes."]}}